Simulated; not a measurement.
{"step": "RuOF3* → RuOF2* + F*", "face": "Ru(0001)", "about": "Part of a network of reactions for the thermal atomic layer deposition of Ru on itself. The slab was cut from the crystal at rev-vdW-DF2's lattice (a = 2.711, c = 4.276 Å), and is 6.4 Å thick, with its lowest 50% of atoms held. In rev-vdW-DF2's tests of this slab with Cl, CO and an adatom, a finer k-mesh than the energies' moved an energy of adsorption by up to 0.01 eV (0.5%), a wider cell (where the site was the same) by 0.01 eV (0.6%), and more held layers by 0.07 eV (3.3%), where the percentages are of those energies' mean size.", "method": "Plane-wave PAW DFT in our DFT code. rev-vdW-DF2 made the structures and vibrations, from starts that learned potentials proposed, and r²SCAN+rVV10, optB88-vdW and RPBE are single points on those structures. optB88-vdW is close kin to rev-vdW-DF2, so their agreement shows little, and RPBE has no dispersion, so it binds large fragments too weakly. A star marks what is adsorbed. Each fragment is alone in its cell on a clean face, where a film that grows is crowded and rough. Energies are electronic, with no zero-point energy unless they say so. The slab is Ru64, with its lowest 32 atoms held, in a cell of 1.02 nm² by 22.5 Å, with a dipole correction. Its k-mesh is 2×2 shifted for structures and 3×3 shifted for energies, which are extrapolated from a Gaussian smearing of 0.2 eV. Each energy had a search for lower electronic states. rev-vdW-DF2's also tested for a magnet, and the other methods have spin only where it found one. Wavenumbers are with the slab held still, so by the reduced mass the stretch of a bond to one of its atoms is too low, by up to about half where that atom is much the lighter. Reactants and products are each at their lowest found, and apart, from runs that aren't among those timed here. Atoms count as bonded within 1.22 times the sum of their covalent radii plus 0.1 Å, and hollows of different stacking aren't told apart.", "search": "The learned potential PET-MAD began 18 scans and 40 guesses with the bonds half made, and refined the lowest, which it also tried at 24 other places. Another learned potential climbed from 32 copies of the lowest tops. DFT tried 3 of the lowest paths, and a lower one may exist. Moves between sites and conformers are taken to be faster than the step. One calculator jumped between all these structures, which is the likely cause of any warning on its trajectory's energy.", "known_errors": ["Against 15 barriers of small molecules on Ru, Rh, Ir and NiAl, derived from measurements (three are those of functionals that match molecular beams, one of them RPBE), the mean absolute error was 0.41 eV (46% of the mean size) in rev-vdW-DF2, 0.50 (55%) in r²SCAN+rVV10, 0.35 (39%) in optB88-vdW and 0.16 (18%) in RPBE. On average rev-vdW-DF2 put the 7 from the gas 0.56 eV (77%) too low, the 5 splittings on the surface 0.29 eV (31%) too low and the 3 recombinations 0.28 eV (22%) too high. In rev-vdW-DF2, 29 differences between them of over 0.2 eV (0.87 on average) were 58% off, and 86% had the right sign. So rev-vdW-DF2 missed our pass mark (0.2 eV and 25%, with differences under 50% off and 85% right in sign). RPBE met it. Trends between faces are barely tested. No measured case had a halogen, a precursor or a large ligand, or was on Mo or a silicide.", "In all 26 whole reactions that were checked against tabulated enthalpies (of metal halides, carbonyls and RuO₄), all four methods put the way from the gaseous precursor to the film too far uphill, by a mean 1.6 to 1.9 eV a molecule (47% to 57% of the mean size). Their spread doesn't show this error, and how it's shared among the steps is unknown.", "A random 162 steps were searched again on PET-MAD alone, about three times as hard and from another seed. In rev-vdW-DF2 its top was over 0.1 eV lower (about 14% of a typical barrier) in 24, and that much higher in 11. Only 10 of the lower ones were converged saddles that lead to the products, and those were at most 0.5 eV lower.", "As a test of the program alone, VASP made r²SCAN+rVV10 single points on the same structures for 1099 steps of smaller fragments without spin. Its barriers differed from our DFT code's by a mean 0.004 eV (0.6% of their mean size), and by at most 0.03."], "outcome": "The top is a saddle that was converged on DFT's forces, with a negative curvature along its mode. DFT relaxations from its two sides gave the structures before and after it. Those could stop at 0.05 eV/Å, so either may be a shelf and no true minimum.", "top_above_the_reactants_eV": {"rev-vdW-DF2": 0.34, "r²SCAN+rVV10": 0.49, "optB88-vdW": 0.37, "RPBE": 0.45, "range": "0.15 eV, 36% of their mean size (0.15 eV without RPBE)"}, "reaction_energy_eV": {"rev-vdW-DF2": -0.27, "r²SCAN+rVV10": -0.17, "optB88-vdW": -0.21, "RPBE": -0.17, "range": "0.10 eV, 49% of their mean size (0.10 eV without RPBE)", "signs": "agree"}, "rates": {"about": "By transition-state theory, at kT/h over the highest in free energy of the top and the two sides, with no tunnelling, diffusion or count of equivalent paths. Where two fragments meet, a constant is per site, and is to be multiplied by both coverages. The adsorbate's atoms vibrate harmonically on a rigid slab, with imaginary modes and those under 50 cm⁻¹ raised to that, which understates the entropy of what is loosely bound.", "°C": [200, 300, 400], "forward": {"rev-vdW-DF2_zero_point_change_to_the_top_eV": -0.03, "rev-vdW-DF2_prefactor_over_the_top_at_300_°C_per_s": "2.2e+12", "log10_rate_constant_per_s": {"rev-vdW-DF2": [8.9, 9.6, 10.0], "r²SCAN+rVV10": [7.4, 8.3, 8.9], "optB88-vdW": [8.7, 9.4, 9.8], "RPBE": [7.8, 8.6, 9.2], "range": [1.5, 1.3, 1.1], "range_without_RPBE": [1.5, 1.3, 1.1]}}, "backward": {"rev-vdW-DF2_zero_point_change_to_the_top_eV": -0.01, "rev-vdW-DF2_prefactor_over_the_top_at_300_°C_per_s": "1.5e+12", "log10_rate_constant_per_s": {"rev-vdW-DF2": [5.7, 6.9, 7.7], "r²SCAN+rVV10": [5.2, 6.4, 7.3], "optB88-vdW": [6.1, 7.2, 7.9], "RPBE": [5.6, 6.8, 7.6], "range": [0.9, 0.8, 0.6], "range_without_RPBE": [0.9, 0.8, 0.6]}}}, "in_rev-vdW-DF2": {"apart": {"RuOF3*": "Ru to 2 Ru; F to 1 Ru (×2); O to 1 Ru", "RuOF2*": "Ru to 3 Ru; F to 1 Ru; O to 2 Ru", "F*": "F to 3 Ru"}, "along_the_path": {"before": {"eV_against_the_top_on_the_structures_mesh": -0.06, "parting_Ru1–F4_Å": 2.03, "bonded": "Ru to 3 Ru; F to 1 Ru (×2); O to 2 Ru"}, "top": {"eV_against_the_top_on_the_structures_mesh": 0.0, "parting_Ru1–F4_Å": 2.12, "bonded": "Ru to 3 Ru; F to 1 Ru (×2); O to 2 Ru"}, "after": {"eV_against_the_top_on_the_structures_mesh": -0.52, "parting_Ru1–F4_Å": 3.56, "bonded": "Ru to 3 Ru; F to 1 Ru; F to 3 Ru; O to 2 Ru"}}, "at_the_top": {"bonds_to_the_slab_Å": {"Ru1–Ru(s)": [2.27, 2.71, 2.73], "F2–Ru(s)": [2.1], "F4–Ru(s)": [2.11], "O5–Ru(s)": [1.99, 2.14]}, "own_bonds_Å": {"Ru1–F2": 2.19, "Ru1–F3": 1.89, "Ru1–F4": 2.12, "Ru1–O5": 1.98}, "bader_charge_e": -1.43, "bader_charges_e": {"Ru1": 1.19, "F2": -0.63, "F3": -0.54, "F4": -0.61, "O5": -0.83}, "work_function_eV": {"clean": 5.3, "with_it": 6.12}, "d_band_centre_of_the_bonded_atoms_when_clean_eV": -1.46, "largest_move_of_a_slab_atom_Å": 0.15, "wavenumbers_cm-1": "75i 87 92 118 159 174 201 220 247 261 353 367 442 511 592", "structure_Å": "Ru1 0.00 0.00 1.93; F2 -0.43 -2.15 2.05; F3 1.15 -0.26 3.40; F4 -2.11 -0.08 2.12; O5 0.72 1.83 1.66; Ru(s) -1.93 -0.47 0.06; Ru(s) 0.97 -0.55 -0.05; Ru(s) -0.50 1.92 0.09; Ru(s) -0.51 -2.81 0.05; Ru(s) 2.17 1.88 0.09"}}, "run_times": ["a search for a fragment's poses with the learned potential PET-MAD (69 atoms): 450 s on 16 vCPUs (AMD EPYC).", "a search for a step's saddles with the learned potential PET-MAD (69 atoms): 825 s on 16 vCPUs (AMD EPYC).", "rev-vdW-DF2 search for a saddle and its ends in our DFT code, with the learned potential PET-MAD choosing the steps, 2 runs (69 atoms): 403 to 1,095 s each on 16 vCPUs (AMD EPYC).", "rev-vdW-DF2 relaxation of a slab in our DFT code (64 atoms): 29 s on 16 vCPUs (AMD EPYC).", "rev-vdW-DF2 single point on a slab in our DFT code, with a search for lower electronic states, 3 runs (64 to 69 atoms): 16 to 362 s each on 16 vCPUs (AMD EPYC).", "r²SCAN+rVV10 single point on a slab in our DFT code, with a search for lower electronic states, 2 runs (64 to 69 atoms): 130 to 220 s each on 16 vCPUs (AMD EPYC).", "optB88-vdW single point on a slab in our DFT code, with a search for lower electronic states, 2 runs (64 to 69 atoms): 32 to 71 s each on 16 vCPUs (AMD EPYC).", "RPBE single point on a slab in our DFT code, with a search for lower electronic states, 2 runs (64 to 69 atoms): 24 to 50 s each on 16 vCPUs (AMD EPYC).", "searches for saddles and their ends with a learned potential, and not DFT (69 atoms): 7 s on one shared H100.", "rev-vdW-DF2 force constants of an adsorbate by finite differences in our DFT code (69 atoms): 451 s on 16 vCPUs (AMD EPYC)."]}